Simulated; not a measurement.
{"formula": "Ba2CuF7", "space_group": "C2/c", "property": "electric field gradients and quadrupole couplings", "method": {"name": "r²SCAN", "program": "dft", "known_error": "In our tests on 74 crystals, 83 quadrupole couplings of various elements lay typically 10% from the measured ones, and within 25% four times in five, though small ones can be far off."}, "notes": ["The gradients are for atoms at rest. Vzz is the tensor's principal value of largest size. A coupling is the size of eQVzz/h, for the isotope's tabulated quadrupole moment Q (Stone, IAEA, INDC(NDS)-0833, 2021). A site's number counts its element's sites in the structure's order.", "The remaining notes are on the crystal's structure and ground state.", "In our tests on oxides and fluorides of Cu or Ag that is beyond divalent, the gap in r²SCAN was typically 45 to 65% narrower than HSE06's, which may itself be too wide."], "caution": "Some of these results are doubtful; see the notes after them.", "values": {"sites": {"Ba": {"Vzz_1e21_V_per_m2": -11.2, "asymmetry": 0.92, "isotope": "137Ba", "quadrupole_coupling_size_MHz": 64.2, "highest_NQR_line_MHz": 36.4}, "Cu": {"Vzz_1e21_V_per_m2": -29.3, "asymmetry": 0.17, "Vzz_axis": "along b", "isotope": "63Cu", "quadrupole_coupling_size_MHz": 156, "highest_NQR_line_MHz": 78.4}, "F1": {"Vzz_1e21_V_per_m2": -1.79, "asymmetry": 0.71}, "F2": {"Vzz_1e21_V_per_m2": 20.6, "asymmetry": 0.16}, "F3": {"Vzz_1e21_V_per_m2": 1.76, "asymmetry": 0.95}, "F4": {"Vzz_1e21_V_per_m2": 19.5, "asymmetry": 0.13}}}, "structure": {"cell": {"a": 12.308, "b": 8.178, "c": 8.421, "beta": 131.87}, "sites": [["Ba", "8f", 0.1698, 0.0886, 0.0845], ["Cu", "4e", 0, 0.3724, 0.25], ["F", "4e", 0, 0.1081, 0.25], ["F", "8f", 0.0814, 0.3783, 0.14], ["F", "8f", 0.1308, 0.1762, 0.7474], ["F", "8f", 0.1779, 0.3977, 0.4998]], "relaxed_in": "r²SCAN", "starting_structure": "a calculated one from the Alexandria database"}, "ground_state": {"method": "r²SCAN", "program": "dft", "energy_above_hull_meV_per_atom": 121, "magnetic_order": "none"}, "notes_on_the_results": {"notes": ["By Löwdin's projections, Cu's d orbitals hold 8.95 electrons, and dxy + dx²−y² − (dxz + dyz)/2 − dz² is −0.92, with z along the axis of Vzz. These counts move charge from anions to cations, so they compare only between sites with like neighbours, and to about 0.03 electron. A positive imbalance makes Vzz more positive, but uneven p orbitals, which aren't counted, often outweigh it.", "Where the asymmetry is near 1, Vzz's sign and axis say little."]}, "run_times": {"this_property": ["r²SCAN single point with electric field gradients (20 atoms, 5×5×5 k-mesh): 10 s on 16 vCPUs (AMD EPYC).", "r²SCAN single point (20 atoms, 5×5×5 k-mesh): 13 s on 16 vCPUs (AMD EPYC).", "Together these used 6.1 vCPU-minutes."]}}